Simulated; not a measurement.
{"formula": "Ca2Cu2Sn3", "space_group": "Cmcm", "property": "plasma frequency and Fermi velocity", "method": {"name": "r²SCAN", "program": "The DFT code and BoltzTraP2 26.3.1", "known_error": "In our tests on 28 metals, its plasma frequencies missed the measured ones by 13% in the median and were mostly too high, most of all in the magnets Fe and FeSn, at 1.7 and 2.6 times the measured."}, "notes": ["BoltzTraP2 interpolated the bands from 1990 irreducible k-points. The sums over the Fermi surface are at 300 K, without spin–orbit coupling. The plasma frequency is Drude's, unscreened. All electrons are taken to have one mean free path λ, which isn't calculated. Correlations that make electrons heavier are left out."], "values": {"plasma_frequency_eV": 3.79, "rms_fermi_velocity_1e5_m_per_s": 6.03, "resistivity_times_mean_free_path_1e-16_ohm_m2": 22.2, "lowest_plasma_frequency_eV": 2.66, "highest_plasma_frequency_eV": 4.52, "resistivity_times_mean_free_path_along_best_axis_1e-16_ohm_m2": 15.2, "resistivity_times_mean_free_path_along_worst_axis_1e-16_ohm_m2": 44.6}, "structure": {"cell": {"a": 4.581, "b": 19.59, "c": 7.199}, "sites": [["Ca", "4c", 0, 0.0483, 0.25], ["Ca", "4c", 0, 0.8378, 0.25], ["Cu", "8f", 0, 0.3036, 0.5677], ["Sn", "4c", 0, 0.2237, 0.25], ["Sn", "8f", 0, 0.43, 0.0548]], "relaxed_in": "r²SCAN", "starting_structure": "a calculated one from the Alexandria database"}, "ground_state": {"method": "r²SCAN", "program": "dft", "energy_above_hull_meV_per_atom": 42, "magnetic_order": "none"}, "notes_on_the_results": {"notes": ["The plasma frequency is 4.52 eV along a, 3.95 along b and 2.66 along c, with a root mean square of 3.79. On their own k-mesh, these sums have 0.35 states per eV and atom at the Fermi level.", "The resistivity times λ is 15.2 × 10⁻¹⁶ Ω m² along a, 21.3 along b and 44.6 along c, with a harmonic mean of 22.2."]}, "run_times": {"this_property": ["r²SCAN single point with band energies, 10 runs (14 atoms, 162 k-points): from 9 s (bands at 51 k-points) to 64 s (bands at 855 k-points) on 16 vCPUs (AMD EPYC), summing to 6.9 min.", "BoltzTraP2, band interpolation and Boltzmann transport, 5 runs (14 atoms, 6 bands): from 4 s (51 irreducible k-points) to 25 s (1,990 irreducible k-points) on 4 vCPUs (AMD EPYC), summing to 46 s.", "Together these used 1.9 vCPU-hours."]}}